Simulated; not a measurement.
{"property": "core-level binding energies and their shifts (XPS)", "surface": "hydroxylated anatase TiO₂(001), with 4.7 terminal OH per nm²", "species": "What this step leaves on the surface.", "step": "Surface group's replacement, on hydroxylated anatase TiO₂(001), with 4.7 terminal OH per nm²: MeOH replaces a surface OH with OMe, releasing H₂O", "equation": "OH* + MeOH → OMe* + H₂O", "notation": "A star marks what is bound to the surface.", "molecules": ["MeOH, methanol", "H₂O, water"], "structure_from": "r²SCAN+rVV10 in our DFT code relaxed it, after a search with a learned potential. In that functional the step's energy is -0.21 eV, where a negative one is downhill. That doesn't show that the step occurs, and the product may have lower forms.", "series": ["Core levels after a step on several surfaces: MeOH replaces a surface OH with OMe, releasing H₂O, changing the surface", "Core levels after a step on hydroxylated anatase TiO₂(001), with 4.7 terminal OH per nm²: HY replaces a surface OH with Y, releasing H₂O, changing the molecule HY"], "slab": "The slab was cut from the bulk crystal, with 4 trilayers, of which the lowest 2 are held. Split water has opened every third row of its Ti–O–Ti bridges, at places that were sought with the learned potential PET-MAD and ranked in r²SCAN+rVV10. Its back has the same ending, which is held too. Here its cell has 78 O, 36 Ti, 14 H and C in all, on 1.28 nm², which makes 0.78 of the added species per nm². The spacing of the opened rows is this cell's, and the slab leaves out the real clean face's reconstruction. One OH in six gives no hydrogen bond.", "definition": "A binding energy is the energy that takes one electron out of that atom's core shell, with the other electrons relaxed and the nuclei held, as in the main line of an X-ray photoelectron spectrum (XPS). It counts from the clean face's vacuum level, with the substrate's own lines held where they are on the clean face, as spectra are aligned in practice. A measured spectrum counts from the sample's Fermi level, and so lies several eV lower, so it's the distances between the lines here, the substrate's included, that compare with one. A shift is this line less the other, so that a positive one is a higher binding energy. Its initial-state part is the change in the depth of the shell's Kohn–Sham level without a hole, and its final-state part is the rest, which is negative where the hole is better screened. Satellites, multiplets and vibrations are left out.", "method": "Plane-wave PAW DFT in VASP 6.6.1, in r²SCAN, HSE06 and PBEsol, all on that one structure, with a cutoff of 450 eV, real-space projectors, Gaussian smearing of 0.05 eV, a shifted 2×2 mesh, and the Coulomb kernel cut off across the vacuum. The PAW files are O, Ti_sv, H and C. Each energy is the difference of two self-consistent total energies, with and without the hole (ΔSCF). The hole is spherical and has no spin, and the rest of the core is frozen. The runs have no spin. The electron leaves the slab. Our own classical correction turns the thin slab, with a hole in every cell, into a thick solid with one hole. It treats the hole as a charge in a layered dielectric (after Komsa and Pasquarello, Phys. Rev. Lett. 110, 095505, 2013), whose permittivity is the slab's own answer to a field in r²SCAN. With a hole the bands' fillings are held, with few or no empty bands, so VASP's warnings of too few bands and of their order are expected. The energy is minimised until a step gains under 3 meV, or for at most 16 steps (twice, if those still gain over 30), in PBEsol from the ground state's orbitals, and then in each other functional from the last one's. That aims at the state which grows out of the ground state, though where the hole pulls an empty level down, electrons can drift into it. HSE06 took one point of that mesh, plus r²SCAN's change from there to the whole mesh. Charges are Bader's, from critic2, and count the hole's own. They're only a rough guide to a shift, since a hole makes its atom's basin swell, and the border between two atoms of one element moves easily. So a species' gain of Bader electrons overstates what the hole draws from the slab, most of all where its atom is bonded to the surface. A bond here is a distance within about 0.4 Å of the sum of two covalent radii.", "scale": "The calculation gives only differences, so each functional is made to match one measured line of each element, which no shift depends on: O 1s at 539.9 eV in H2O gas (as given by Ozaki et al., 2016); C 1s at 290.84 eV in CH4 gas (as given by Wang and Chong, 2025); Ti 2p3/2 at 453.8 eV from the Fermi level in titanium (as given by the X-Ray Data Booklet), with HSE06 made to match r²SCAN on TiCl4 gas instead. ", "known_errors": "Our lab check was on OH, water and small molecules on oxides, half of them on TiO₂. r²SCAN missed 14 measured shifts between two lines of one element in one sample by 0.30 eV on average, or 11% of their mean size (HSE06 by 0.31 eV and PBEsol by 0.29 eV), and by 1.1 at most, and had the right sign in 14 of the 14 of 0.2 eV or more. It missed 4 distances between lines of unlike elements by 0.34 eV on average, or 0.16% (HSE06 by 0.26 eV and PBEsol by 0.53 eV), and by 0.5 at most. That met our own marks. A transition metal's own line in a compound is less sure: r²SCAN missed 6 measured shifts of Ti, Cr, Fe and Co between gases by 0.45 eV on average, or 18% (HSE06 by 0.30 eV). The scale of Ti is set in a metallic crystal, and carries over to other materials less well. On such scales r²SCAN's binding energies of gases were off from measurements by -0.1 to +0.1 eV for Sn, -1.2 to -0.3 eV for Ti, -1.1 to -0.3 eV for Cr, +0.3 to +0.4 eV for Fe and +0.2 to +0.9 eV for Co (at most 0.3%), and no other element was tested. A distance between such a line and another element's has that error too, and shifts between like compounds should be surer. On the molecules by which we chose the PAW files, r²SCAN's shifts differed on average from those of all-electron PySCF, whose whole core relaxes, by 0.03 eV for O (2%; 8 molecules; 0.05 eV in the final-state part alone), 0.05 eV for C (1%; 10 molecules; 0.03 eV in the final-state part alone) and 0.09 eV for Ti (3%; 3 molecules; 0.10 eV in the final-state part alone). In tests on a few insulators and semiconductors, a line moved by 0.03 eV on average and 0.16 at most with the holes twice as far apart, at the same coverage (21 holes, in PBEsol); by 0.03 eV on average and 0.10 at most with a thicker slab (9 holes, in PBEsol); by 0.01 eV on average and 0.08 at most with a finer k-mesh (15 holes, in PBEsol); by 0.03 eV on average and 0.13 at most with a cutoff of 600 eV and exact projectors (9 holes, in r²SCAN). Between our thin slabs of one compound, the distance of the substrate's own lines from each other varies by up to about 0.4 eV (0.7 in SrTiO₃). No shift of a surface species from a free molecule was checked against measurements, and such a one also has the error of the face's vacuum level. The lines are for this coverage, and include the field of the species in the other cells. In three PBEsol tests outside metals, a quarter of the coverage moved a line by 0.14 to 0.37 eV, or 14 to 27% of the species' change to the vacuum level. A line also depends on its structure: bonds 0.02 Å shorter moved one molecule's Hf 4f by 0.22 eV.", "substrate": {"about": "Its own lines are of a hole on one atom near the clean slab's middle, which is only 5 Å under its outermost atoms, moved by their initial-state shifts to the mean of that element's atoms there.", "binding_energy_eV": {"Ti 2p3/2": {"r²SCAN": 463.5, "HSE06": 463.84, "PBEsol": 463.03}, "O 1s": {"r²SCAN": 535.65, "HSE06": 535.76, "PBEsol": 535.69}}, "standard_deviation_of_those_atoms'_levels_in_r²SCAN_eV": {"Ti": 0.06, "O": 0.12}, "electronic_permittivity_in_the_slab's_middle_in_r²SCAN": 5.6, "change_of_the_vacuum_level_from_the_clean_face's_in_r²SCAN_eV": -0.13}, "lines": [{"line": "O 1s", "atom": "O1", "which_is": "O in CH3O, bonded to C, and to Ti of the surface", "atoms_like_it_with_itself": 1, "bond_lengths_ang": {"C": [1.43], "surface Ti": [1.83]}, "hydrogen_bonds": ["accepted from O, 1.59 Å from the H"], "height_over_the_clean_face's_outermost_heavy_atom_ang": 0.0, "binding_energy_eV": {"r²SCAN": 536.98, "HSE06": 537.0, "PBEsol": 537.07}, "shifts": [{"from": "the substrate's own line", "eV": {"r²SCAN": 1.32, "HSE06": 1.24, "PBEsol": 1.39}, "initial-state_part_in_r²SCAN_eV": 0.34, "final-state_part_in_r²SCAN_eV": 0.98}, {"from": "free MeOH's O bonded to H and C", "eV": {"r²SCAN": -2.13, "HSE06": -2.1, "PBEsol": -2.1}, "initial-state_part_in_r²SCAN_eV": 1.12, "final-state_part_in_r²SCAN_eV": -3.25}], "in_r²SCAN": {"bader_charge_without_and_with_the_hole_e": [-1.13, -0.69], "species'_gain_of_bader_electrons_with_the_hole": 0.38, "correction_for_the_hole's_images_already_included_eV": 2.5}}, {"line": "C 1s", "atom": "C2", "which_is": "C in CH3O, bonded to 3 H and O", "atoms_like_it_with_itself": 1, "bond_lengths_ang": {"H": [1.09, 1.09, 1.09], "O": [1.43]}, "height_over_the_clean_face's_outermost_heavy_atom_ang": 1.3, "binding_energy_eV": {"r²SCAN": 291.66, "HSE06": 291.7, "PBEsol": 291.57}, "shifts": [{"from": "free MeOH's C bonded to 3 H and O", "eV": {"r²SCAN": -0.84, "HSE06": -0.82, "PBEsol": -0.91}, "initial-state_part_in_r²SCAN_eV": 0.89, "final-state_part_in_r²SCAN_eV": -1.73}], "in_r²SCAN": {"bader_charge_without_and_with_the_hole_e": [0.47, -0.59], "species'_gain_of_bader_electrons_with_the_hole": 0.23, "correction_for_the_hole's_images_already_included_eV": 2.73}}, {"line": "Ti 2p3/2", "atom": "Ti3", "which_is": "surface Ti bonded to 4 O, and to O of the species", "atoms_like_it_with_itself": 1, "bond_lengths_ang": {"O": [1.77, 1.96, 1.96, 2.02], "species O": [1.83]}, "height_over_the_clean_face's_outermost_heavy_atom_ang": -1.5, "binding_energy_eV": {"r²SCAN": 463.18, "HSE06": 463.41, "PBEsol": 462.77}, "shifts": [{"from": "the substrate's own line", "eV": {"r²SCAN": -0.31, "HSE06": -0.43, "PBEsol": -0.26}, "initial-state_part_in_r²SCAN_eV": -0.59, "final-state_part_in_r²SCAN_eV": 0.28}], "in_r²SCAN": {"bader_charge_without_and_with_the_hole_e": [2.27, 2.07], "correction_for_the_hole's_images_already_included_eV": 2.33}}], "agreement_of_the_functionals": {"shifts_whose_sign_they_agree_on": 4, "shifts_whose_sign_they_disagree_on": 0, "their_mean_span": "0.10 eV, or 9% of the shifts' mean size"}, "clean_face's_top_atoms'_binding_energies_in_r²SCAN_eV": ["O bonded to H and Ti, 0.1 Å deep: 536.17", "O bonded to H and Ti, 0.1 Å deep: 536.97", "Ti bonded to 5 O, 1.7 Å deep: 463.21", "O bonded to 2 Ti, 0.9 Å deep: 535.73", "O bonded to 3 Ti, 1.9 Å deep: 535.79", "O bonded to 3 Ti, 3.5 Å deep: 535.63"], "structure": {"about": "In Å, with z along the outward normal. The atoms with lines are numbered, and the rest of the species and the slab's nearest atoms follow.", "cell_ang": [[11.325, 0.0, 0.0], [0.0, 11.325, 0.0], [0.0, 0.0, 24.0]], "atoms": ["O1 0.00 0.00 0.00", "C2 0.64 0.32 1.23", "Ti3 -0.03 0.98 -1.54", "H 0.22 -0.31 2.02", "H 1.72 0.14 1.15", "H 0.47 1.37 1.48", "H 0.05 -1.58 -0.14", "O -0.02 2.66 -0.97", "O 1.86 0.71 -1.97", "O -1.93 0.68 -1.95", "O -0.03 0.55 -3.51", "O 0.23 -2.56 -0.24", "O 4.02 -0.06 -0.13", "H 3.83 -1.04 -0.10", "H 2.43 -2.54 0.01", "Ti -1.91 0.51 -3.96", "Ti 1.86 0.50 -3.95", "Ti -0.02 4.34 -1.73", "O 3.37 -2.54 -0.22", "Ti 3.77 0.99 -1.55"]}, "run_times": ["the ground state of a slab in VASP, in PBEsol and then r²SCAN, with its answer to a field (129 atoms): 1,406 s on 16 vCPUs (Intel Xeon).", "the ground state of a slab in VASP, in PBEsol and then r²SCAN and then HSE06 (129 atoms): 3,102 s on 16 vCPUs (AMD EPYC).", "a core hole of a slab in VASP, in PBEsol and then r²SCAN, 3 runs (129 atoms): 683 to 703 s each on 16 vCPUs (AMD EPYC, Intel Xeon).", "a core hole of a slab in VASP, in PBEsol and then r²SCAN and then HSE06, 3 runs (129 atoms): 1,920 to 2,404 s each on 16 vCPUs (AMD EPYC)."]}